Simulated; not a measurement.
{"formula": "Hf3CrB7", "space_group": "Cmcm", "property": "orbital make-up of the electronic states", "method": {"name": "r²SCAN, with Löwdin's projections of the states", "program": "our DFT code", "known_error": "In our tests on 61 crystals, our DFT code and VASP agreed within 0.05 eV on a centre and 1 point on a share nine times in ten, but another choice of orbitals often changes a share by 10 to 60% of itself, and typically moves a centre by 0.1 eV, or by 0.3 for an early metal's d and 0.7 for a metal's p."}, "notes": ["Our DFT code projects the states on free atoms' orbitals, made orthogonal by Löwdin's method, and our own script averages over energy, so counts and shares are approximate.", "A shell's centre is the mean energy of the middle 80% of its filled states, over all its element's atoms, and its marks are the means around their 10% and 90% points. Its count includes its share of the bonds, so a formally empty shell has one too.", "Energies are from the Fermi level, and states are counted down to −17 eV. A shell may have gaps between its marks, so its centre is a mean and needn't be a level. Weight in a distant band can pull a mark far out, and the centre too.", "Densities of states are of both spins, and are converged to about 5%, except beside narrow peaks and in dips. Those at the Fermi level are averaged over about 0.1 eV, so beside a steep edge they take in its tail.", "The rest of the states lies in shells that aren't named, such as most elements' outer s, or in no orbital, as between the atoms. Most metals' empty p shells aren't projected on, so their neighbours' counts and shares take in part of that weight.", "These states are calculated without spin–orbit coupling, which would split Hf 5d.", "The remaining notes are on the crystal's structure and ground state.", "r²SCAN puts the magnetic metals Cr, Fe and Co too low in energy beside many of their compounds, so one that has been made can seem unstable, most of all where that element is among its competing phases.", "r²SCAN can give a metal moments that are too large, or that the real one lacks, and can choose the wrong order."], "values": {"filled_shells": {"Hf 5d": {"electrons_per_atom": 3.0, "centre_eV": -3.89, "lower_mark_eV": -9.5, "upper_mark_eV": -1.0}, "Cr 3d": {"electrons_per_atom": 5.1, "centre_eV": -2.9, "lower_mark_eV": -7.2, "upper_mark_eV": -0.8}, "B 2p": {"electrons_per_atom": 2.5, "centre_eV": -5.21, "lower_mark_eV": -10.1, "upper_mark_eV": -2.5}}, "states_at_the_fermi_level_per_eV_per_atom": 0.15, "mean_states_per_eV_per_atom_in_ranges_from_the_fermi_level": {"−1.5 to 0 eV": 0.21, "−0.3 to 0 eV": 0.15, "0 to 0.3 eV": 0.19, "0 to 1.5 eV": 0.28}, "shares_at_the_fermi_level_percent": {"Hf 5d": 45, "Cr 3d": 33, "B 2p": 19, "the rest": 3}, "states_at_the_fermi_level_per_eV_per_atom_of_its_element": {"Hf 5d": 0.25, "Cr 3d": 0.55, "B 2p": 0.046}}, "structure": {"cell": {"a": 3.26, "b": 14.777, "c": 8.944}, "sites": [["Hf", "4c", 0, 0.2471, 0.25], ["Hf", "8f", 0, 0.1069, 0.555], ["Cr", "4c", 0, 0.0479, 0.25], ["B", "4c", 0, 0.4422, 0.25], ["B", "8f", 0, 0.2732, 0.5322], ["B", "8f", 0, 0.3675, 0.6518], ["B", "8f", 0, 0.4835, 0.5933]], "relaxed_in": "r²SCAN", "starting_structure": "a calculated one from the Alexandria database"}, "ground_state": {"method": "r²SCAN", "program": "our DFT code", "energy_above_hull_meV_per_atom": 53, "magnetic_order": "antiferromagnetic"}, "notes_on_the_results": {"notes": ["Within 1.5 eV of the Fermi level the density of states, per eV and atom and averaged over about 0.1 eV, is highest (0.39) at +1.10 eV. Within 1.5 eV of the Fermi level it is lowest (0.13) at −0.35 eV."]}, "run_times": {"this_property": ["Our DFT code, r²SCAN single point with density of states (44 atoms, 132 k-points, 800-point k-mesh for the density of states, spin-polarised): 6.8 min on 16 vCPUs (Intel Xeon)."]}}